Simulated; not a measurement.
{"formula": "Ti5Ta2Nb2", "space_group": "P-1", "property": "magnetic ground state among collinear orders", "method": {"name": "r²SCAN", "program": "dft", "known_error": "On metals with no moment on V to Ni or in an f shell in our tests, it told rightly whether a magnet has a net moment or is an antiferromagnet in 4 of 7, gave moments to 7 of 18 that have no magnetic order, and made weak magnets' moments several times too large. Its competing phases and elements may have used any of our builds. Put on one zero, their energies agreed within 0.13 meV per atom in nine of ten, but about one magnetic run in fifty ended in another state."}, "notes": ["The moments are spins alone, and a site's is that within a sphere whose radius is about 0.4 of its atom's shortest bond.", "A label such as Ti1 counts that element's sites, in the structure's order.", "The values with spin–orbit coupling rest on a further run, with no atom moved and the spins started along c. All the others leave it out."], "caution": "Some of these results are doubtful; see the notes after them.", "structure": {"cell": {"a": 2.827, "b": 7.18, "c": 8.069, "alpha": 100.52, "beta": 90.62, "gamma": 100.13}, "sites": [["Ti", "1a", 0, 0, 0], ["Ti", "2i", 0.1538, 0.3276, 0.5494], ["Ti", "2i", 0.5723, 0.3344, 0.2183], ["Ta", "2i", 0.2474, 0.6659, 0.1194], ["Nb", "2i", 0.3461, -0.0012, 0.6658]], "relaxed_in": "r²SCAN", "starting_structure": "a calculated one from the Alexandria database"}, "values": {"magnetic_order": "antiferromagnetic", "kind_of_order_is_decided_in_this_method": true, "net_moment_μB_per_formula_unit": 0.0, "site_moments_μB": {"Ti1": [0.32, -0.32], "Ti2": [0.35, -0.35], "Ti3": [0.39, -0.39], "Ta": [0.07, -0.07], "Nb": [0.04, -0.04]}, "with_spin_orbit": {"sizes_of_spin_moments_μB": {"Ti": 0.36}}, "without_it_on_the_same_k_points": {"sizes_of_spin_moments_μB": {"Ti": 0.36}}, "list_of_orders": [{"order": "spins opposed in all of the Ti2–Ti3 pairs at 2.78 Å, all of the Ti1–Ti3 pairs at 2.92 Å, all of the Ti2–Ti3 pairs at 2.93 Å and none of the Ti2–Ti2 pairs at 4.54 Å", "energy_meV_per_magnetic_atom": 0}, {"order": "the ground state's order (spins opposed in none of the Ti2–Ti3 pairs at 2.78 Å, all of the Ti1–Ti3 pairs at 2.92 Å, all of the Ti2–Ti3 pairs at 2.93 Å and none of the Ti2–Ti2 pairs at 4.54 Å)", "energy_meV_per_magnetic_atom": 0.1}, {"order": "spins opposed in none of the Ti2–Ti3 pairs at 2.78 Å, all of the Ti1–Ti3 pairs at 2.92 Å, all of the Ti2–Ti3 pairs at 2.93 Å and all of the Ti2–Ti2 pairs at 4.54 Å", "energy_meV_per_magnetic_atom": 0.6}]}, "ground_state": {"method": "r²SCAN", "program": "dft", "energy_above_hull_meV_per_atom": 61}, "notes_on_the_results": {"notes": ["By their coarse meshes of k-points, the list's energies can be several meV off.", "Spins are parallel out to 2.83 Å, and opposed in all of the Ti1–Ti3 pairs at 2.92 Å and in all of the Ti2–Ti3 pairs at 2.94 Å. DFT often gives a metal weak moments that the real one lacks, so this one's may not be real.", "This is the lowest state found from 38 collinear starts. The list's distances and energies, per Ti, are from rougher runs with fewer k-points, on the structure relaxed from parallel spins. With the two compared states relaxed and with the full k-points, this state lies 0.5 meV per Ti below the state that parallel spins led to. The order that is lowest in the list ends 0.5 meV per Ti above this one. Some spins of a parallel start turned over by themselves, so there is no relaxed parallel state to compare with. The list leaves out further states, from +1.5 up."]}}